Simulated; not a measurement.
{"material": "amorphous Al₀.₉Si₀.₁O₁.₅₅ on Si", "family": "amorphous insulators on silicon, germanium and other cubic channels", "design": {"channel": "Si", "host": "Al", "guest": "Si", "share": 0.1, "nitrogen": 0}, "what": "band alignment of amorphous Al₀.₉Si₀.₁O₁.₅₅ and Si(001), as the mean of 10 stacks", "method": "A stack is periodic, with two abrupt interfaces on Si(001), and has no native oxide, interlayer or hydrogen. No fixed charge is added. The insulator has just enough extra anions to take the electrons of the faces' cut bonds. The insulator was melted and quenched between the faces by the learned potential PET-MAD, with every mass set to 25 u, under restraints that keep the channel whole, its back bonds free of anions, the anions apart and the film unpolarised. Then r²SCAN relaxed it for up to about eight steps at one k-point, with the channel's inner planes held, and lined up the two sides by the potentials at their atoms. The insulator's edges are medians over 6 cells of the glass alone, which PET-MAD quenched and r²SCAN relaxed. They are from PBE0 with 1/ε∞ of exact exchange, in one snapshot of PET-MAD's zero-point and 300 K vibrations. The channel's edges are HSE06's at r²SCAN's lattice, with the valence edge raised as spin–orbit coupling raises r²SCAN's. The code is our DFT code, but for the channel's lattice and spin–orbit shift and the glass's ε∞, which are VASP's. VASP is version 6.6.1, in our patched build r9 for the channel, and our patched build r10 for the permittivity. Stacks and cells of the glass are tested by their structures, with limits of our own, and those that fail are left out of the means. A stack fails if no chain of bonds leads through its insulator, if it holds a molecule of N₂, or if it partly crystallised. A cell of the glass fails for either of the last two reasons, and also counts as partly crystallised if neighbouring cations' bond-order vectors q₆ overlap by over 0.5 on average. One with a bond between two anions is also run in r²SCAN on 2×2×2 k-points, and fails unless it has a gap of at least 0.5 eV there. Any that fail several tests are counted under only one. The method's own check against measurements was made without these tests. PET-MAD gives forces in two ways, as the gradient of its energy and by a quicker direct prediction, which needn't agree with it. The glass alone was quenched with the gradient. The stacks, and the glasses in the method's own check against measurements, were quenched with the direct forces. On average, the middles of the stacks' films are 93% as dense as the glass. The optical permittivity is from r²SCAN in VASP.", "check_against_measurements": {"summary": "This method failed its check, against internal photoemission from one group on 12 channels and photoemission from seven groups on silicon. Between channels, a change in the insulator's conduction edge over the channel's valence edge was 0.68 eV off (root mean square), where 0.5 was allowed and predicting no change gives 0.70. A change of insulator was 0.69 eV off for electrons, against 0.64, and 0.87 for holes, against 0.92. Without silica, both were about twice as far off as predicting no change. Against internal photoemission, the conduction edges of insulators other than silica lay 0.5 eV too low on silicon, on average, and 0.5 eV too high on germanium. Barriers for holes were 0.7 eV too high on average, and Al₂O₃'s and HfO₂'s on silicon 0.9 to 2.3 eV too high. Nine of the alloy channels weren't compared, SiGe among them. The channel's gap, which the barrier for electrons subtracts, is unchecked, as are the density, the permittivity and the bonds.", "properties": {}}, "caveats": ["The potential feels no long-range field, and it sets where the ions near the interface end up, and so the interface's dipole. Melting eight pairs again in r²SCAN moved their mean barriers by up to 0.7 eV, and the standard errors leave that out.", "A stack has a gap if r²SCAN gives it over 0.3 eV at its one k-point. The others are averaged in, and the mean is unsound if they are the majority.", "By our own rule, a cell is partly crystallised if its cations' strongest Bragg peak is over half a perfect crystal's. Glassy ones have 0.15 to 0.4 of it, and some lie between.", "The hybrid's gaps of these glasses can miss those of real films by about 2 eV either way. Silica's is 9.9 eV against a measured 8.9 (Afanas'ev and Stesmans, 2000)."], "why_null": "On silicon, melts by this potential put the conduction edges of Al₂O₃, AlN and ZrO₂ 0.9 to 1.7 eV below those from internal photoemission, so such melts' barriers are left null where the cations are mostly Al or mostly Zr.", "against_photoemission": "This very pair wasn't compared. In the check's Al₂O₃ on Si, the insulator's conduction edge over the channel's valence edge is 1.37 eV below the median of 4 series of measurements (whose values span 0.6 eV), and the barrier for holes is 1.87 eV above the median of 6 series of measurements (whose values span 1.0 eV). This design may miss by another amount.", "percent_of_stacks_with_a_gap": 100.0, "channel_gap_ev": 1.117, "values": {"electron_barrier_ev": null, "hole_barrier_ev": null, "insulator_gap_ev": 7.435, "density_g_cm3": 2.859, "optical_permittivity": 2.587}, "standard_errors_of_sampling": {"electron_barrier_ev": null, "hole_barrier_ev": null, "insulator_gap_ev": 0.129, "density_g_cm3": 0.05, "optical_permittivity": 0.032}, "standard_deviation_between_stacks_ev": 0.364, "with_the_glass_edges_from": {"r2scan": {"electron_barrier_ev": null, "hole_barrier_ev": null}, "hse06": {"electron_barrier_ev": null, "hole_barrier_ev": null}, "dielectric_dependent_pbe0_at_rest": {"electron_barrier_ev": null, "hole_barrier_ev": null}}, "tests_of_the_structures": {"stacks": {"calculated": 10, "passed": 10}, "cells_of_the_glass": {"calculated": 6, "passed": 6}}, "definitions": "The barrier for holes is the channel's valence edge less the insulator's, and that for electrons is the insulator's conduction edge less the channel's. By our own rule, the glass's valence edge passes over one filled level for every 20 anions, which in oxides usually puts it 0.2 to 0.7 eV under the highest, and with nitrogen can put it further. Its conduction edge passes over up to as many empty levels that are spread over fewer than ten atoms.", "run_times": ["r²SCAN and HSE06 on the channel's crystal in our DFT code (8 atoms): 26 s on 16 vCPUs (Intel Xeon).", "melt and quench of the insulator on the channel with PET-MAD, 10 runs (239 atoms): 725 to 1,711 s each on 16 vCPUs (AMD EPYC, Intel Xeon).", "r²SCAN relaxation of the stack in our DFT code, 10 runs (239 atoms): 59 to 265 s each on 16 vCPUs (AMD EPYC, Intel Xeon).", "melt, quench and vibrations of the glass with PET-MAD, on its energy's gradient, 6 runs (125 atoms): 4,463 to 4,611 s each on 4 vCPUs (AMD EPYC).", "r²SCAN relaxation of the glass in our DFT code, 6 runs (125 atoms): 143 to 1,448 s each on 16 vCPUs (AMD EPYC, Intel Xeon).", "levels of the glass in our DFT code, once with HSE06 and twice with dielectric-dependent PBE0, 6 runs (125 atoms): 157 to 767 s each on 16 vCPUs (AMD EPYC, Intel Xeon)."]}